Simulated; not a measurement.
{"formula": "Ca2BiF", "space_group": "P2_1/c", "property": "point defect", "of": {"defect": "Ca vacancy", "site": ["Ca", "4e", 0.0428, 0.2398, 0.3807]}, "method": {"name": "r²SCAN+rVV10 supercell at one k-point, searched from several starting structures in PBEsol, corrected for its size, and set against HSE06's band edges", "program": "VASP 6.6.1, with our DFT code for the band edges and the permittivity, and pydefect 0.10.1 for the correction", "known_error": "This sort of defect wasn't checked systematically, but donors' levels deeper than 0.1 eV were 0.4 eV from measured ones on average, and anion vacancies' 0.6 eV, and localised holes were up to 0.8 eV too deep; formation energies were 0.5 eV off for Schottky and Frenkel pairs, nearly all in halides, and a like calculation of neutral oxygen vacancies was 0.8 eV off."}, "notes": ["Charges from +4 to −2 were calculated, in a supercell of 48 atoms whose images lie 9.7 Å apart. There, at one mean-value k-point, away from Γ, VASP relaxed 32 defect structures with PBEsol, and then, with r²SCAN+rVV10, the best at each charge that the defect held. A relaxation stops, often at its first step in the second functional, once it is predicted to gain under 4 meV more in the first or 8 meV in the second, and that gain is counted. One that runs out of steps may have up to 50 meV left. The size correction (after Kumagai and Oba) uses a static permittivity of 13 to 29 by axis. Of two sites it is on the one that is lowest at a charge of −2, by 0.64 eV in PBEsol. Its other charges were started only there, and on another site its levels may differ.", "The remaining notes are on the crystal's structure and ground state.", "Without spin–orbit coupling, the gap in r²SCAN+rVV10 of a compound of Pb, Bi or Po can be far wider than the real one, as it is in PbTe and Bi₂Te₃.", "With spin–orbit coupling a gap in r²SCAN+rVV10 is usually too narrow, so it needn't be nearer the real one than the gap without."], "caution": "Some of these results are doubtful; see the notes after them.", "values": {"host_band_gap_eV": 1.56, "stable_charges": [0, -1, -2], "further_charges_may_be_stable": true, "transition_levels": [{"charges": "0/-1", "above_valence_band_eV": null, "below_conduction_band_eV": null}, {"charges": "-1/-2", "above_valence_band_eV": 0.33, "below_conduction_band_eV": 1.23, "kind": "hole localised at the defect"}], "formation_energy_with_fermi_level_at_valence_band_top_eV": {"0": null, "-1": 2.17, "-2": 2.5}, "formation_energy_with_fermi_level_in_mid_gap_eV": 0.94, "growth_for_these_energies": {"favours_the_defect": "most", "chemical_potentials_from_elements_at_0_K_eV": {"Ca": -1.39}, "in_equilibrium_with": ["the phases into which the crystal would decompose, in its place", "solid CaF₂ from the Materials Project", "solid Ca₅Bi₃F (structure by analogy)", "solid Ca₂BiF₂ from Alexandria"]}, "opposite_growth": {"chemical_potentials_from_elements_at_0_K_eV": {"Ca": -0.5}, "in_equilibrium_with": ["the phases into which the crystal would decompose, in its place", "solid CaF₂ from the Materials Project", "solid Ca₅Bi₃F (structure by analogy)", "solid Ca₅Bi₃ from the Materials Project"], "adds_to_formation_energy_eV": 0.89}, "unpaired_electrons": {"-1": 1, "-2": 0}, "capture_of_a_carrier": {"charge_before": -1, "captures": "electron", "zero_phonon_line_eV": 1.23, "relaxation_energy_eV": 0.47, "mean_phonon_energy_meV": 23, "huang_rhys_factor": 20.5, "classical_barrier_to_nonradiative_capture_eV": 0.32, "emission_peak_if_radiative_eV": 0.77, "emission_width_at_300_K_eV": 0.38}}, "structure": {"cell": {"a": 9.001, "b": 6.67, "c": 7.064, "beta": 101.91}, "sites": [["Ca", "4e", 0.0428, 0.2398, 0.3807], ["Ca", "4e", 0.3574, 0.5064, 0.2185], ["Bi", "4e", 0.2821, 0.5113, 0.688], ["F", "4e", 0.0993, 0.0449, 0.6561]], "relaxed_in": "r²SCAN+rVV10", "starting_structure": "a calculated one from the Alexandria database"}, "ground_state": {"method": "r²SCAN+rVV10", "program": "our DFT code", "energy_above_hull_meV_per_atom": 18, "magnetic_order": "none"}, "notes_on_the_results": {"notes": ["Aligned by the mean electrostatic potential, HSE06's valence-band top lies 0.11 eV below r²SCAN+rVV10's, and its conduction-band bottom level with r²SCAN+rVV10's, whose gap is 1.45 eV with the supercell's settings. These values leave out spin–orbit coupling, which narrows the ground state's gap by 0.42 eV. Unless it is said below, a deep level stays put while those edges move, so its depth changes by that edge's shift.", "The level (0/−1) isn't given: a further hole may well be held like the one before it, but this method can't show how deeply. At the level (−1/−2) the hole is localised on a pair of Bi that were 4.74 Å apart. Its energy is taken from the orbital that it empties, in the distorted cell with that orbital filled, since r²SCAN would spread it out, and moves with the valence-band top from r²SCAN to HSE06. It isn't known whether the defect can turn positive.", "At a charge of −2, its 3 nearest F (at first 2.27 to 2.31 Å away) move about 0.15 Å outwards. At a charge of −1 the defect has the localised hole. It is shared by two Bi, which close from 4.74 to 4.45 Å and hold 41% and 32% of its orbital.", "These energies put the crystal 18 meV per atom above its competing phases of other formulas, which is within the functional's error, so it is taken as level with them, which narrows the chemical potentials' range or fixes them.", "At a charge of −1 the defect can capture an electron from the conduction-band bottom, which frees 1.23 eV. The atoms then move, by 4.9 amu^½ Å in mass-weighted distance, and give 0.47 eV to phonons, so the emission peaks at 0.77 eV. Of that relaxation, 0.16 eV is the correction for the cell's size, mostly for the ions' polarisation beyond it. The motion and its forces are only those within the cell. By the forces that set off that motion, the phonons' mean energy is 23 meV, and so the Huang–Rhys factor is 20. That makes the band 0.24 eV wide at half its height in the cold, and 0.38 eV at 300 K. The two states' parabolas cross 0.32 eV up, which is the classical barrier to capture without light. Any error in HSE06's gap passes into these energies. Stiff modes rule the phonons' mean energy, so the Huang–Rhys factor is a lower bound. In our tests in GaN, this method's emission peaks were 0.15 to 0.9 eV too low.", "At a charge of +2 and 0 at least one starting structure didn't settle, or rearranged the whole cell, and is left out. At a charge of 0 or above, the vacancy's holes can bond the anions around it in many ways. So further starting structures brought those anions together, or moved one towards the empty site. The most promising new structures, if any, were also relaxed in r²SCAN+rVV10, and count where it finds them clearly lower. A still lower one isn't ruled out.", "These further numbers aren't settled. A state at a charge of 0 isn't counted, since this method can't put a further, loosely held hole on the same footing as the trapped first one. If it is counted, then by r²SCAN+rVV10's own states, at +4, +3, +2, +1, 0 and −2, without the trapped one, (0/−2) lies 0.12 eV above the valence-band top.", "These numbers aren't settled, and are only for information. With the Fermi level at the valence-band top, the formation energy came out at 2.15 eV or less at a charge of 0. A bound isn't a run's energy, but that of the next charge with a weakly bound carrier added.", "F₂ is taken as no richer than at 1000 K and 1 bar, and all else is at 0 K. With the Fermi level less than 0.31 eV below the conduction-band bottom its energy is below zero, so it would form until it had pushed the Fermi level back."]}, "run_times": {"this_property": ["Our DFT code, r²SCAN single point (16 atoms, 24 k-points): 14 s on 4 vCPUs (AMD EPYC).", "Our DFT code, r²SCAN single point (16 atoms, 90 k-points): 11 s on 16 vCPUs (AMD EPYC).", "Our DFT code, r²SCAN single point with band energies (16 atoms, 24 k-points, bands at 74 k-points): 17 s on 16 vCPUs (AMD EPYC).", "Our DFT code, r²SCAN single point with band energies, 3 runs (16 atoms): from 17 s (24 k-points, bands at 10 k-points) to 24 s (24 k-points, bands at 22 k-points) on 4 vCPUs (AMD EPYC), summing to 62 s.", "Our DFT code, HSE06 single point with band energies (16 atoms, 40 k-points, bands at 2 k-points): 2.1 min on 32 vCPUs (AMD EPYC).", "Our DFT code, r²SCAN DFPT Γ-point phonons, permittivity and Born charges with their ground state (16 atoms, 36 k-points, 100-point k-mesh for the density and further k-points of its own for the field's response): 2.0 min on 16 vCPUs (AMD EPYC).", "pydefect, finite-size charge corrections, 34 runs: 2 to 7 s each on 4 vCPUs, summing to 99 s.", "Its runs, timed or not, include those on the perfect crystal, and any on an element, but not those behind its hull of competing phases."]}}